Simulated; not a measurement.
{"formula": "Tl2IrF6", "space_group": "I4/mmm", "property": "magnetic ground state among collinear orders", "method": {"name": "r²SCAN", "program": "The DFT code, and the DFT code for spin–orbit coupling, in r²SCAN's locally collinear form", "known_error": "On insulators without a U in our tests, it told rightly whether a magnet has a net moment or is an antiferromagnet in 124 of 135, missed measured ordered moments by 0.4 μB on average, and gave an order to 9 of 22 that really have none. Its competing phases and elements may have used any of our builds. Put on one zero, their energies agreed within 0.13 meV per atom in nine of ten, but about one magnetic run in fifty ended in another state."}, "notes": ["The moments are spins alone, and a site's is that within a sphere whose radius is about 0.4 of its atom's shortest bond. That holds only a third to three quarters of a 4d or 5d ion's spin.", "A label such as F2 counts that element's sites, in the structure's order.", "The values with spin–orbit coupling rest on a further run, with no atom moved and the spins started along c. All the others leave it out.", "The magnetic orders were compared without spin–orbit coupling, which is strong on Ir, and can change which is lowest."], "caution": "Some of these results are doubtful; see the notes after them.", "values": {"magnetic_order": "antiferromagnetic", "kind_of_order_is_decided_in_this_method": true, "net_moment_μB_per_formula_unit": 0.0, "site_moments_μB": {"Ir": [0.5, -0.5], "F2": [0.06, -0.06]}, "with_spin_orbit": {"sizes_of_spin_moments_μB": {"Ir": 0.08}}, "without_it_on_the_same_k_points": {"sizes_of_spin_moments_μB": {"Ir": 0.51}}, "list_of_orders": [{"order": "the ground state's order (spins opposed in all of the Ir–Ir pairs at 5.91 Å and half at 6.15 Å)", "energy_meV_per_magnetic_atom": -1.3}, {"order": "spins opposed in half of the Ir–Ir pairs at 5.91 Å and half at 6.15 Å", "energy_meV_per_magnetic_atom": -0.8}, {"order": "spins opposed in none of the Ir–Ir pairs at 5.91 Å and all at 6.15 Å", "energy_meV_per_magnetic_atom": -0.5}, {"order": "spins opposed in none of the Ir–Ir pairs at 5.91 Å and half at 6.15 Å", "energy_meV_per_magnetic_atom": -0.2}, {"order": "parallel spins", "energy_meV_per_magnetic_atom": 0}]}, "structure": {"cell": {"a": 5.911, "c": 9.014}, "sites": [["Tl", "4d", 0, 0.5, 0.25], ["Ir", "2a", 0, 0, 0], ["F", "4e", 0, 0, 0.2205], ["F", "8h", 0.2305, 0.2305, 0]], "relaxed_in": "r²SCAN", "starting_structure": "a calculated one from the Alexandria database"}, "ground_state": {"method": "r²SCAN", "program": "The DFT code, and the DFT code for spin–orbit coupling, in r²SCAN's locally collinear form", "energy_above_hull_meV_per_atom": 13}, "notes_on_the_results": {"notes": ["By their coarse meshes of k-points, the list's energies can be several meV off.", "The crystal's relaxation began in space group P2_1/c with 18 atoms in the primitive cell, and ended within 0.03 Å of the higher symmetry of space group I4/mmm.", "The crystal lies 13 meV per atom above another structure of this formula, one from OQMD in space group P-3m1.", "Spins are opposed in all of the Ir–Ir pairs at 5.91 Å and in half at 6.15 Å. The spins form alternating (110) layers, 4.2 Å apart.", "This is the lowest state found from 11 collinear starts. The list's distances and energies, per Ir, are from rougher runs with fewer k-points, on the structure relaxed from parallel spins. With the two compared states relaxed and with the full k-points, this state lies 1.3 meV per Ir below parallel spins. The list leaves out the state without moments, which lies at +332.", "Without a U, the gap in r²SCAN of a compound with moments on an open d shell can be several times too narrow.", "The two runs' gaps are 0.72 eV with the coupling and 0.60 eV without it. The gap with the coupling is given as it stands, so its difference from the ground state's own gap includes the change of PAW data.", "With spin–orbit coupling, Ir's spin density can point many ways within each atom, and r²SCAN has no unique form for that. The run with it takes the locally collinear form, which follows the spin's direction at each point. The gap and Ir's spin can depend strongly on that choice, and on the code. The projected form, which is the DFT code's default and takes only the spin along one axis, tends to give narrower gaps, and the multicollinear form wider ones. None is known to be the most accurate.", "The integral of the spin density's size, whatever its direction, is 1.07 μB per formula unit with the coupling and 1.08 without it."]}}